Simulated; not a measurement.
{"formula": "LaBi3Ni4O12", "space_group": "P1", "property": "magnetic ground state among collinear orders", "method": {"name": "r²SCAN+U (U = 2.4 eV on Ni)", "program": "dft", "known_error": "On oxides and halides with a U in our tests, it told rightly whether a magnet has a net moment or is an antiferromagnet in 158 of 184, missed measured ordered moments by 0.3 μB on average, and gave an order to 10 of 11 that really have none. Its competing phases and elements may have used one too. Put on one zero, their energies agreed within 0.13 meV per atom in nine of ten, but about one magnetic run in fifty ended in another state."}, "notes": ["The moments are spins alone, and a site's is that within a sphere whose radius is about 0.4 of its atom's shortest bond.", "A label such as Ni1 counts that element's sites, in the structure's order.", "The values with spin–orbit coupling rest on a further run, with no atom moved and the spins started along c. All the others leave it out.", "In our tests on oxides of divalent Mn or Ni, the gap in r²SCAN with a U was mostly too narrow, by up to 1.8 eV."], "caution": "Some of these results are doubtful; see the notes after them.", "values": {"magnetic_order": "ferrimagnetic", "kind_of_order_is_decided_in_this_method": true, "net_moment_μB_per_formula_unit": 0.0, "site_moments_μB": {"Ni1": 1.66, "Ni2": -1.64, "Ni3": -1.65, "Ni4": 1.65}, "with_spin_orbit": {"sizes_of_spin_moments_μB": {"Ni": 1.65}}, "without_it_on_the_same_k_points": {"sizes_of_spin_moments_μB": {"Ni": 1.65}}, "list_of_orders": [{"order": "the ground state's order (spins opposed in all of the Ni1–Ni3 pairs at 3.80 Å, all of the Ni2–Ni4 pairs at 3.84 Å, all of the Ni1–Ni2 pairs at 3.85 Å, all of the Ni1–Ni3 pairs at 3.89 Å and all of the Ni1–Ni2 pairs at 3.96 Å)", "energy_meV_per_magnetic_atom": -62}, {"order": "spins opposed in all of the Ni1–Ni3 pairs at 3.80 Å, all of the Ni2–Ni4 pairs at 3.84 Å, all of the Ni1–Ni2 pairs at 3.85 Å, all of the Ni1–Ni3 pairs at 3.89 Å and none of the Ni1–Ni2 pairs at 3.96 Å", "energy_meV_per_magnetic_atom": -52}, {"order": "spins opposed in all of the Ni1–Ni3 pairs at 3.80 Å, all of the Ni2–Ni4 pairs at 3.84 Å, none of the Ni1–Ni2 pairs at 3.85 Å, all of the Ni1–Ni3 pairs at 3.89 Å and all of the Ni1–Ni2 pairs at 3.96 Å", "energy_meV_per_magnetic_atom": -51}, {"order": "parallel spins", "energy_meV_per_magnetic_atom": 0}]}, "structure": {"cell": {"a": 5.378, "b": 5.646, "c": 7.785, "alpha": 91.7, "beta": 90.21, "gamma": 90.4}, "sites": [["La", "1a", 0.0048, -0.0038, -0.0022], ["Bi", "1a", 0.0214, 0.1122, 0.4763], ["Bi", "1a", 0.4842, 0.6263, 0.4996], ["Bi", "1a", 0.5298, 0.4982, 0.959], ["Ni", "1a", 0.0098, 0.5466, 0.2459], ["Ni", "1a", 0.0154, 0.5573, 0.7394], ["Ni", "1a", 0.5161, 0.0576, 0.2469], ["Ni", "1a", 0.5224, 0.0596, 0.7411], ["O", "1a", 0.1556, 0.5835, 0.9937], ["O", "1a", 0.2071, 0.8526, 0.3026], ["O", "1a", 0.2324, 0.8354, 0.6728], ["O", "1a", 0.3235, 0.3702, 0.3286], ["O", "1a", 0.3511, 0.3811, 0.6958], ["O", "1a", 0.4337, 0.1342, 0], ["O", "1a", 0.6216, 0.9824, 0.4897], ["O", "1a", 0.6919, 0.7078, 0.1632], ["O", "1a", 0.7074, 0.756, 0.8021], ["O", "1a", 0.8093, 0.2847, 0.8188], ["O", "1a", 0.8511, 0.216, 0.224], ["O", "1a", 0.8623, 0.5294, 0.4949]], "relaxed_in": "r²SCAN+U (U = 2.4 eV on Ni)", "starting_structure": "a calculated one from the Materials Project"}, "ground_state": {"method": "r²SCAN+U", "program": "dft", "energy_above_hull_meV_per_atom": 36}, "notes_on_the_results": {"notes": ["By their coarse meshes of k-points, the list's energies can be several meV off.", "Its opposed Ni moments are equal, as in an antiferromagnet, and it counts as ferrimagnetic only because no symmetry relates their sites. Spins are opposed in all of the Ni1–Ni3 pairs at 3.82 Å and in all of the Ni1–Ni2 pairs at 3.84 Å. The pairs that O bridges at over 140° are Ni–O–Ni at 3.85 to 3.95 Å (141 to 147°), all opposed.", "This is the lowest state found from 36 collinear starts. The list's distances and energies, per Ni, are from rougher runs with fewer k-points, on the structure relaxed from parallel spins. With the two compared states relaxed and with the full k-points, this state lies 66 meV per Ni below parallel spins. The list leaves out further states, from −45 up."]}}